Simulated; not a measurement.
{"title": "On bare bixbyite Y₂O₃(111), SF₄ hands one F to one Y atom, while the rest of it bonds to an O atom", "sort": "barrier of a ligand's transfer to an oxide", "process": "A model of a step in thermal atomic layer etching. Materials and reagents are varied systematically, so this pair needn't be a known or workable etch.", "equation": "O* + SF₄ → O–SF₃* + F*", "notation": "A star marks what is bound to the surface. Each gas is the one written molecule, though some would condense or form dimers, as those of Al and Ga do strongly.", "surface": "bare bixbyite Y₂O₃(111). The reacting atom is one of the top Y atoms, chosen for its low coordination. It starts with 5 O as neighbours. Only paths that hand the ligand to that atom were searched.", "series": [{"series": "On oxides, SF₄ hands one F to a metal atom, while the rest of it bonds to an O atom", "what_changes": "the surface", "here": "bare bixbyite Y₂O₃(111)"}, {"series": "On the (111) face of a bixbyite oxide, SF₄ hands one F to a metal atom, while the rest of it bonds to an O atom", "what_changes": "the compound", "here": "Y₂O₃"}, {"series": "On bare bixbyite Y₂O₃(111), a reagent hands one F to one Y atom, while the rest of it bonds to an O atom", "what_changes": "the reagent", "here": "SF₄"}, {"series": "On bare bixbyite Y₂O₃(111), MF₄ hands one F to one Y atom, while the rest of it bonds to an O atom", "what_changes": "the central atom M", "here": "S"}], "method": {"slab": "The slab was cut from the bulk crystal, with 3 trilayers, of which the lowest is held. Its back is bare and relaxed. For this record DFT relaxed all but the 40 held atoms of the slab's 120 (Y₄₈O₇₂), in a periodic cell of 14.97 by 14.97 Å at 120° (1.94 nm²) that is 25 Å high.", "dft": "Plane-wave PAW DFT, with a cutoff of 570 eV (around which the plane waves fade out), the Γ point alone, Gaussian smearing of 0.02 eV and a dipole correction. Each gas is one molecule in a box, at the same cutoff. Structures were converged on r²SCAN+rVV10's own forces, to 0.03 eV/Å unless a doubt says otherwise, by our optimiser, in which a learned potential only chooses the next point. Each energy is then a single point with a search for lower electronic states, magnetic ones included. The values in HSE06-D3(BJ), rev-vdW-DF2, RPBE and ωB97M-V are such single points on r²SCAN+rVV10's structures, and not those methods' own minima or saddles. RPBE has no dispersion term, so can put a state that dispersion binds, as it does a large adsorbed molecule, far too high.", "search": "Paths were searched with the potential PET-MAD (PET-MAD-S 1.6, learned from r²SCAN without spin), with D3(BJ) added. From 32 choices of reacting atoms it relaxed 160 poses with the bonds half made, tried to climb from 32 of them to saddles, and drove the bonds from 52 other starts, and found 8 paths, repeats included. The choices were of these sorts: S goes to a bridging O of the same Y atom; S goes to a bridging O that isn't bonded to that Y atom. One of the lowest paths was then tried in DFT. A lower path, or another reaction altogether, may exist. Any barrier between the gas and the path's start wasn't searched for in DFT.", "warnings": "The optimiser's points go through the program's interface for dynamics, which can warn of a trajectory's energy whenever the search jumps to an unrelated structure. A real change of electronic state at a given structure shows against its single point, and is then listed as a doubt."}, "known_errors": ["This sort of step hasn't been checked against measurements on surfaces.", "A search with twice the effort and another seed led DFT to a highest saddle or a product over 0.1 eV lower in 8 of 28 repeated cases (by up to 1.19 eV), and to another sort of outcome in 3. On bare oxides alone, it found a lower one in 4 of 7. A finer k-mesh changed 14 cases' energies by 0.003 eV on average (0.4% of their mean size), and by at most 0.01.", "Molecules and crystals passed our check of the changes between like cases, against measured or tabulated enthalpies, which include the vibrations that these energies lack. r²SCAN+rVV10's mean errors, with their shares of the enthalpies' mean size, were 0.17 eV (5%) for 19 sublimations of halides, 0.10 eV (9%) for 13 gaseous dimers and adducts, 0.31 eV (33%) for 9 gas reactions that each exchange two to four F for Cl (half of it from InF₃ alone) and 0.33 eV (35%) for 4 reactions that form gaseous acetylacetonates. In the first two groups its values mostly lie above the enthalpies. On r²SCAN+rVV10's structures the four shares were 4, 8, 50 and 52% in HSE06-D3(BJ); 11, 10, 39 and 46% in rev-vdW-DF2; 43, 42, 41 and 53% in RPBE; 4, 5, 35 and 24% in ωB97M-V.", "Energies are electronic ones, extrapolated to no smearing, with no zero-point, thermal or entropy terms and no spin–orbit coupling. They hold for this slab and coverage, and the slab's size wasn't varied for this case.", "Products in which the halogen has also taken the site of one of the surface's O weren't sought, so the series leave out the few that turned up. "], "doubts": ["Some of these results are doubtful; see the notes after them."], "reacting_bonds": {"site_and_mechanism": "S goes to a bridging O of the same Y atom", "bonds_to_form": ["F122–Y106", "S121–O115"], "bonds_to_break": ["S121–F122"], "bonds_free_to_break_or_stay": ["O115–Y106"]}, "outcome": "No saddle was found, and the barrier is unknown. The atoms were dragged into the product's bonding, and fell out of it when they were let go.", "values": [{"quantity": "barrier", "definition": "No saddle was found, in r²SCAN+rVV10. The other methods didn't test that.", "eV": null}, {"quantity": "reaction energy to the lowest product found", "definition": "The same equation's energy, to the lowest product of a separate search over sites and conformers, which a learned potential proposed and DFT relaxed. No path to that product was calculated. This case's series take this value. Its route or site: S goes to a bridging O of the same Y atom. In it Y106 is bonded to O109, O80, O111, O88, O115 and F125; O115 is bonded to S121, Y98, Y106 and Y103; S121 is bonded to O115, F125, F123 and F122; F124 is bonded to Y99, Y97 and Y103. In that product the ligand is mainly on another metal atom than the reacting one.", "eV": {"r²SCAN+rVV10": -4.05, "HSE06-D3(BJ)": -3.92, "rev-vdW-DF2": -3.71, "RPBE": -2.99, "ωB97M-V": -4.06}, "agreement": "The slab's 4 methods with dispersion agree on the sign, and span 0.35 eV, or 9% of r²SCAN+rVV10's value. RPBE, without dispersion, has the same sign as r²SCAN+rVV10."}], "states": {"about": "All of these are r²SCAN+rVV10's, unless a key names another method. An atom's number is its place in the cell, and a bonded neighbour is any atom within about 1.3 times the sum of the covalent radii, which at a saddle can be a mere contact. Energies count from the surface before the step, with any arriving gas far away. A slab's gap and edges are those of the whole thin slab at its k-points, surface states and underside included, so they aren't the material's own. Where a molecule has no bound empty level, its LUMO is a state of its box. The dipole is the whole cell's, and is positive where its positive end is on top.", "in_order": [{"state": "the surface before the step", "is": "a minimum", "lengths_Å": {"O115–Y106": 2.18}, "bonded_neighbours_Å": {"Y106": "O115 2.18, O80 2.20, O111 2.24, O109 2.24, O88 2.40", "O115": "Y106 2.18, Y103 2.23, Y98 2.23"}, "bader_charges_e": {"Y106": 2.19, "O115": -1.46}, "gap_eV": {"r²SCAN+rVV10": 3.51, "HSE06-D3(BJ)": 4.38}, "band_edges_from_the_vacuum_eV": {"r²SCAN+rVV10": {"highest_filled": -5.7, "lowest_empty": -2.19}, "HSE06-D3(BJ)": {"highest_filled": -6.37, "lowest_empty": -1.99}}, "dipole_e_Å": 0.0}, {"state": "the arriving gas", "is": "a molecule of SF₄", "lengths_Å": {"S121–F122": 1.66}, "bonded_neighbours_Å": {"S121": "F124 1.56, F125 1.56, F123 1.66, F122 1.66", "F122": "S121 1.66"}, "bader_charges_e": {"S121": 2.69, "F122": -0.66}, "homo_lumo_gap_eV": {"r²SCAN+rVV10": 5.68, "HSE06-D3(BJ)": 7.03}}, {"state": "the path's start", "is": "a minimum", "energy_eV": -2.9, "lengths_Å": {"F122–Y106": 4.28, "S121–O115": 1.6, "S121–F122": 4.3, "O115–Y106": 2.42}, "bonded_neighbours_Å": {"Y106": "O109 2.13, O80 2.16, O111 2.21, O88 2.27, O115 2.42", "O115": "S121 1.60, Y106 2.42, Y98 2.56, Y103 2.59", "S121": "F123 1.59, F125 1.64, F124 1.71, O115 1.60", "F122": "Y103 2.40, Y99 2.41, Y97 2.61"}, "bader_charges_e": {"Y106": 2.18, "O115": -1.39, "S121": 2.53, "F122": -0.86, "sum over the atoms from the gas": -0.34}, "gap_eV": {"r²SCAN+rVV10": 3.07, "HSE06-D3(BJ)": 4.23}, "dipole_e_Å": -0.49, "other_bonds_since_the_reactants": "Y97–F122, Y99–F122, Y103–F122 and Y103–F125 formed"}, {"state": "the path's end", "is": "no minimum, but the point to which the atoms were dragged", "energy_eV": -2.44, "lengths_Å": {"F122–Y106": 2.84, "S121–O115": 1.61, "S121–F122": 3.14, "O115–Y106": 2.42}, "other_bonds_since_the_reactants": "Y99–F122, Y103–F122 and Y103–F125 formed"}]}, "structures": {"about": "Positions in Å of the reacting groups and the atoms that hold them, with the vacuum along +z. The minima and saddles are r²SCAN+rVV10's. The slab is periodic in its plane, so two bonded atoms may be printed a cell apart.", "the path's start": "O80 9.25 3.42 11.03; O88 9.59 0.94 12.37; Y97 9.67 -3.32 12.88; Y98 13.44 3.11 12.96; Y99 7.58 -0.07 13.12; Y103 11.42 -0.05 13.34; Y106 9.20 3.04 13.16; O109 7.29 2.19 13.56; O111 9.38 5.20 13.60; O115 11.30 2.40 14.18; S121 11.23 2.50 15.78; F122 9.46 -1.09 14.23; F123 12.76 2.94 15.84; F124 11.36 2.41 17.48; F125 11.38 0.87 15.86"}, "notes_on_the_results": {"doubts": ["The path's start is a minimum at -2.90 eV in r²SCAN+rVV10, in which S121–F122 parted already. No saddle was located for that, and the path covers only the way on from there.", "One of the potential's lowest adsorbed complexes reacted as DFT relaxed it, by this step or another, so there may be a way with no barrier."]}, "run_times": ["search for a molecule's low forms with the learned potential OrbMol-v2 (5 atoms): 15 s on 8 vCPUs (AMD EPYC).", "search for the step's paths with the learned potential PET-MAD and D3(BJ) (125 atoms): 6,292 s on 16 vCPUs (AMD EPYC).", "r²SCAN+rVV10 relaxation, with the learned potential PET-MAD choosing the steps, 3 runs (120 to 125 atoms): 62 to 236 s each on 16 vCPUs (AMD EPYC, Intel Xeon).", "r²SCAN+rVV10 single point, with a search for lower electronic states, 5 runs (120 to 125 atoms): 157 to 622 s each on 16 vCPUs (AMD EPYC, Intel Xeon).", "r²SCAN+rVV10 relaxation of a molecule in the DFT code, with the learned potential PET-MAD choosing the steps (5 atoms): 18 s on 8 vCPUs (AMD EPYC).", "r²SCAN+rVV10 single point of a molecule in the DFT code, with a search for lower electronic states (5 atoms): 20 s on 8 vCPUs (AMD EPYC).", "r²SCAN+rVV10 search for saddles and their ends in the DFT code, with the learned potential PET-MAD choosing the steps (125 atoms): 1,288 s on 16 vCPUs (AMD EPYC).", "search for the lowest product with the learned potential PET-MAD and D3(BJ) (125 atoms): 594 s on 16 vCPUs (AMD EPYC).", "rev-vdW-DF2 single point, with a search for lower electronic states, 3 runs (120 to 125 atoms): 76 to 137 s each on 16 vCPUs (Intel Xeon).", "RPBE single point, with a search for lower electronic states, 3 runs (120 to 125 atoms): 40 to 101 s each on 16 vCPUs (AMD EPYC, Intel Xeon).", "HSE06-D3(BJ) single point, with a search for lower electronic states, 3 runs (120 to 125 atoms): 661 to 1,325 s each on 16 vCPUs (AMD EPYC 9755, Intel Xeon).", "ωB97M-V single point, with a search for lower electronic states, 3 runs (120 to 125 atoms): 1,502 to 2,564 s each on 16 vCPUs (AMD EPYC, Intel Xeon).", "rev-vdW-DF2 single point of a molecule in the DFT code, with a search for lower electronic states (5 atoms): 12 s on 8 vCPUs (AMD EPYC).", "RPBE single point of a molecule in the DFT code, with a search for lower electronic states (5 atoms): 6 s on 8 vCPUs (AMD EPYC).", "HSE06-D3(BJ) single point of a molecule in the DFT code, with a search for lower electronic states (5 atoms): 25 s on 8 vCPUs (AMD EPYC).", "ωB97M-V single point of a molecule in the DFT code, with a search for lower electronic states (5 atoms): 76 s on 8 vCPUs (AMD EPYC).", "r²SCAN+rVV10 force constants by finite differences in the DFT code (5 atoms): 120 s on 8 vCPUs (AMD EPYC).", "r²SCAN+rVV10 force constants by finite differences in the DFT code, 2 runs (120 to 125 atoms): 803 to 2,161 s each on 16 vCPUs (Intel Xeon)."]}